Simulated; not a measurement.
{"formula": "SnH5C2PO3", "space_group": "Cc", "property": "second-order optical susceptibility", "method": {"name": "r²SCAN perturbation theory to third order, for the electrons at low frequency with the ions held, on the structure from r²SCAN+rVV10", "program": "The DFT code, with our own scripts for the figures over directions", "known_error": "In our tests on 17 crystals with gaps over 1.5 eV in r²SCAN, a main entry was typically 15% from the one measured with infrared light and at worst 3 times it, in NaNO₂, and small entries were far rougher."}, "notes": ["The response has local fields but no excitons, and keeps r²SCAN's own gap, which is about 4.5 eV on its k-mesh, though a mesh can miss the band edges.", "d is half of χ⁽²⁾, in Voigt's notation with x along a, y along b and z normal to both. Symmetry, and Kleinman's at low frequency, gives the entries that aren't listed, and all change sign in the inverted crystal.", "A powder's d is Kurtz and Perry's root mean square over orientations, which ignores phase matching. The largest d is a size, without its sign.", "Miller's ratio is the powder's d over the cube of the mean linear susceptibility.", "The groups that contain hydrogen are held in one orientation here. In a real crystal such groups often turn or are disordered, which can average their share of the effect away.", "Where a cation has a lone pair, as Pb, Bi and Sn can, r²SCAN can greatly overstate the polar distortion, as it did in PbTiO₃ and Sn₂P₂S₆.", "The values leave out spin–orbit coupling.", "The remaining notes are on the crystal's structure and ground state.", "The gap in r²SCAN+rVV10 is typically 20 to 30% too narrow, by our tests."], "structure": {"cell": {"a": 4.597, "b": 18.291, "c": 6.396, "beta": 99.19}, "sites": [["Sn", "4a", 0, 0.0707, 0], ["H", "4a", 0.0702, 0.2632, 0.188], ["H", "4a", 0.1562, 0.3739, 0.8399], ["H", "4a", 0.2418, 0.2433, 0.9662], ["H", "4a", 0.3222, 0.1696, 0.366], ["H", "4a", 0.411, 0.3044, 0.1615], ["C", "4a", 0.0313, 0.3497, 0.9548], ["C", "4a", 0.1988, 0.2866, 0.0749], ["P", "4a", 0.4401, 0.0774, 0.621], ["O", "4a", 0.2245, 0.4647, 0.2136], ["O", "4a", 0.231, 0.0273, 0.4747], ["O", "4a", 0.3017, 0.1122, 0.7995]], "relaxed_in": "r²SCAN+rVV10", "starting_structure": "a measured one from the Crystallography Open Database"}, "values": {"powder_d_pm_per_V": 0.99, "largest_d_with_pump_and_harmonic_polarised_alike_pm_per_V": 1.77, "light_polarised_for_that_d": "at θ = 47° from z and φ = 0° from x", "d_pm_per_V": {"d31": -1.2, "d12": 0.74, "d13": -0.59, "d11": 0.32, "d32": -0.16, "d33": 0.06}, "refractive_indices_for_light_polarised": {"along b": 1.69, "at θ = 54° from z and φ = 180° from x": 1.727, "at θ = 36° from z and φ = 0° from x": 1.746}, "miller_ratio_pm_per_V": 0.131}, "ground_state": {"method": "r²SCAN+rVV10", "program": "dft", "energy_above_hull_meV_per_atom": 17, "magnetic_order": "none"}, "run_times": {"this_property": ["r²SCAN DFPT Raman tensors and χ⁽²⁾ with their ground state (24 atoms, 15 k-points, 60-point k-mesh for the density and further k-points of its own for the field's response): 52 s on 16 vCPUs (AMD EPYC)."]}}